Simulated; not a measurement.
{"formula": "DyMn2O5", "space_group": "Pbam", "property": "orbital make-up of the electronic states", "method": {"name": "r²SCAN+U (U = 1.7 eV on Mn), with Löwdin's projections of the states", "program": "our DFT code", "known_error": "In our tests on eleven compounds of Cr to Ni, VASP's U, which acts on other orbitals than our DFT code's, gave the d states 1 to 9 points more of the valence edge, in one made the lowest empty state another band's, and moved the d states' centre up by up to 0.4 eV and the anion's p down by up to 0.6 in the five where those were compared, while another choice of orbitals often changes a share by 10 to 60% of itself."}, "notes": ["Our DFT code projects the states on free atoms' orbitals, made orthogonal by Löwdin's method, and our own script averages over energy, so counts and shares are approximate.", "A shell's centre is the mean energy of the middle 80% of its filled states, over all its element's atoms, and its marks are the means around their 10% and 90% points. Its count includes its share of the bonds, so a formally empty shell has one too.", "What a shell has below the lowest energy that is counted, as in the 2s bands of N, O and F, is left out, so its count can be short.", "Energies are from the valence-band top, and states are counted down to −12 eV. A shell may have gaps between its marks, so its centre is a mean and needn't be a level. Weight in a distant band can pull a mark far out, and the centre too.", "The U lowers the filled states of the shell that it acts on and raises the empty ones, so these figures depend on its size.", "The shares of the highest filled and the lowest empty state are means over any states that are degenerate with them. Those within 0.3 eV can differ, since a flatter band nearby can outweigh that state.", "The rest of the states lies in shells that aren't named, such as most elements' outer s, or in no orbital, as between the atoms. Most metals' empty p shells aren't projected on, so their neighbours' counts and shares take in part of that weight.", "The d shell of Dy is wide enough to take in part of the neighbours' states, so its weight in the filled states can be too high.", "The remaining notes are on the crystal's structure and ground state.", "Dy is calculated as trivalent, with its 4f electrons held in the core, so their moment and levels are left out. Its PAW file is pslibrary's, regenerated with an added f projector that was set by agreement with VASP.", "In our tests on oxides, the gap in r²SCAN with a U missed measured ones by 0.5 eV on average, and was about as often too wide as too narrow.", "r²SCAN+U can choose the wrong magnetic order, or give one to a crystal that really has none."], "caution": "The crystal's structure or ground state is in some doubt; see the notes after the results.", "structure": {"cell": {"a": 7.243, "b": 8.485, "c": 5.684}, "sites": [["Dy", "4g", 0.1369, 0.3287, 0], ["Mn", "4e", 0, 0, 0.2546], ["Mn", "4h", 0.0869, 0.6509, 0.5], ["O", "4f", 0, 0.5, 0.271], ["O", "4g", 0.163, 0.056, 0], ["O", "4h", 0.1513, 0.0676, 0.5], ["O", "8i", 0.1055, 0.7939, 0.2423]], "relaxed_in": "r²SCAN+U (U = 1.7 eV on Mn)", "starting_structure": "a calculated one from the Materials Project"}, "values": {"filled_shells": {"Dy 5d": {"electrons_per_atom": 1.2, "centre_eV": -3.68, "lower_mark_eV": -5.7, "upper_mark_eV": -1.7}, "Mn 3d": {"electrons_per_atom": 4.8, "centre_eV": -3.85, "lower_mark_eV": -6.0, "upper_mark_eV": -1.1}, "O 2p": {"electrons_per_atom": 5.0, "centre_eV": -3.2, "lower_mark_eV": -5.5, "upper_mark_eV": -1.1}}, "shares_within_0.3_eV_of_the_valence_band_top_percent": {"O 2p": 56, "Mn 3d": 38, "the rest": 5}, "shares_within_0.3_eV_of_the_conduction_band_bottom_percent": {"Mn 3d": 57, "O 2p": 32, "Dy 5d": 3, "the rest": 8}, "shares_of_the_highest_filled_state_percent": {"O 2p": 58, "Mn 3d": 38, "the rest": 5}, "shares_of_the_lowest_empty_state_percent": {"Mn 3d": 59, "O 2p": 28, "Dy 5d": 3, "the rest": 9}}, "ground_state": {"method": "r²SCAN+U", "program": "our DFT code", "energy_above_hull_meV_per_atom": 0, "magnetic_order_without_4f_moments": "antiferromagnetic"}, "notes_on_the_results": {"notes": ["The remaining notes are on the crystal's structure and ground state.", "The electrons with a U may settle in several states, and this is the lowest that a search found in this cell."]}, "run_times": {"this_property": ["Our DFT code, r²SCAN+U single point with density of states (64 atoms, 60 k-points, 320-point k-mesh for the density of states, spin-polarised): 27 min on 16 vCPUs (AMD EPYC)."]}}